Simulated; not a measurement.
{"formula": "K2SiAs2", "space_group": "Ibam", "property": "lattice thermal conductivity", "of": {"temperature_K": 600}, "method": {"name": "the phonons' Boltzmann equation with three-phonon, four-phonon and isotope scattering, and wave-like tunnelling between branches, on forces from r²SCAN+rVV10", "program": "The DFT code, phono3py 4.13 and FourPhonon 1.3, with our own scripts for the force constants", "known_error": "In our test of r²SCAN near 300 K on 7 crystals with such strongly damped phonons, it was typically a factor of 1.4 from the measured value, and mostly too low."}, "notes": ["The crystal is taken as perfectly ordered, and any mixing of its elements on one kind of site, as in a solid solution, would usually lower the conductivity, and greatly if their masses differ widely.", "The conductivity is a mean over directions, for the perfect lattice as it is at 0 K, whether or not that survives to this temperature.", "The force constants were fitted to the forces in 128 randomly displaced supercells, with Born charges found by perturbation theory with r²SCAN.", "The strongest bonds set the cubic forces' share, which says little of a loosely held atom.", "The carriers' medians are weighted by the heat that each mode carries, and that of the free path needn't be the product of the other two. These medians follow whichever modes still carry the heat, so more scattering can raise them.", "The carriers' speed along a direction is only its part that way, and the figures that name no direction are of the mean.", "Branches are counted from the lowest at each wavevector.", "The phonons' mesh has 990 wavevectors, and a listed mode's share of the heat is that of all its equivalent wavevectors together. The modes nearest Γ also stand for the longer waves that the mesh misses, so their shares, and those of the lowest frequencies, depend on the mesh. The four-phonon rates are sampled at random, so the lifetime and share of a mode that is scattered mostly that way can be far off.", "Tunnelling between branches is in the conductivity, and is left out of the shares of the heat and of the medians.", "Wavevectors q are in the reciprocal axes of the conventional cell. After ≡ comes the shortest equivalent one.", "The remaining notes are on the crystal's structure and ground state.", "The gap in r²SCAN+rVV10 is typically 20 to 30% too narrow, by our tests."], "caution": "Some of these results are doubtful; see the notes after them.", "structure": {"cell": {"a": 6.932, "b": 13.216, "c": 6.323}, "sites": [["K", "8j", 0.1629, 0.3563, 0], ["Si", "4a", 0, 0, 0.25], ["As", "8j", 0.1688, 0.101, 0]], "relaxed_in": "r²SCAN+rVV10", "starting_structure": "a calculated one from the Materials Project"}, "values": {"conductivity_W_per_m_K": 0.9, "conductivity_by_axis_W_per_m_K": {"a": 0.66, "b": 0.54, "c": 1.5}, "isotopically_pure_conductivity_W_per_m_K": 0.9, "conductivity_in_100_nm_grains_W_per_m_K": 0.78, "conductivity_by_axis_within_one_100_nm_grain_W_per_m_K": {"a": 0.55, "b": 0.46, "c": 1.3}, "frequency_below_which_heat_is_carried_in_100_nm_grains_cm-1": {"50%": 45, "90%": 326}, "percent_of_heat_by_the_lowest_three_branches_in_100_nm_grains": 67, "lattice_thermal_diffusivity_mm2_per_s": 0.64, "isochoric_heat_capacity_MJ_per_m3_K": 1.4, "heat_carriers": {"median_free_path_nm": 8.2, "median_speed_km_per_s": 2.1, "median_lifetime_ps": 3.1, "percent_of_heat_capacity_that_carries_half_the_heat": 1.2}, "heat_carriers_along_the_best_direction": {"median_speed_km_per_s": 2.3, "median_lifetime_ps": 2.5, "percent_of_heat_capacity_that_carries_half_the_heat": 0.97}, "heat_carriers_along_the_worst_direction": {"median_speed_km_per_s": 1.5, "median_lifetime_ps": 3.5, "percent_of_heat_capacity_that_carries_half_the_heat": 0.31}, "frequency_below_which_heat_is_carried_cm-1": {"50%": 40, "90%": 185}, "percent_of_heat_by_frequency_cm-1": {"0 to 50": 61, "50 to 100": 19, "100 to 150": 6, "150 to 200": 4, "200 to 250": 1, "250 to 300": 0, "300 to 350": 1, "350 to 400": 7, "over 400": 1}, "percent_of_heat_by_branch": {"1": 21, "2": 25, "3": 25, "4": 4, "5": 1, "6": 0, "7 to 30": 23}, "modes_that_carry_the_most_heat": [{"branch": 3, "at": "q = (0, 1/5, 1/11)", "equivalent_wavevectors": 4, "frequency_cm-1": 26, "speed_km_per_s": 4.6, "lifetime_ps": 12, "percent_of_heat": 3.0}, {"branch": 3, "at": "q = (0, 0, 1/11)", "equivalent_wavevectors": 2, "frequency_cm-1": 25, "speed_km_per_s": 5.1, "lifetime_ps": 14, "percent_of_heat": 2.3}, {"branch": 3, "at": "q = (1/9, 1/5, 1/11)", "equivalent_wavevectors": 8, "frequency_cm-1": 31, "speed_km_per_s": 3.6, "lifetime_ps": 7.2, "percent_of_heat": 2.0}, {"branch": 2, "at": "q = (0, 1/5, 0)", "equivalent_wavevectors": 2, "frequency_cm-1": 9, "speed_km_per_s": 1.8, "lifetime_ps": 86, "percent_of_heat": 2.0}, {"branch": 3, "at": "q = (1/9, 0, 1/11)", "equivalent_wavevectors": 4, "frequency_cm-1": 29, "speed_km_per_s": 4.3, "lifetime_ps": 8.4, "percent_of_heat": 1.9}, {"branch": 1, "at": "q = (1/9, 0, 0)", "equivalent_wavevectors": 2, "frequency_cm-1": 10, "speed_km_per_s": 1.9, "lifetime_ps": 66, "percent_of_heat": 1.9}, {"branch": 2, "at": "q = (0, 2/5, 1/11)", "equivalent_wavevectors": 4, "frequency_cm-1": 26, "speed_km_per_s": 4.5, "lifetime_ps": 7.5, "percent_of_heat": 1.4}, {"branch": 2, "at": "q = (1/9, 0, 0)", "equivalent_wavevectors": 2, "frequency_cm-1": 11, "speed_km_per_s": 2.0, "lifetime_ps": 45, "percent_of_heat": 1.4}], "heat_capacity_weighted_anharmonic_linewidth_percent_of_frequency": 5.8, "cubic_forces_at_classical_thermal_displacements_percent_of_harmonic": 29, "four_phonon_percent_of_heat_carrying_phonons_scattering": 19, "tunnelling_percent_of_conductivity": 16}, "ground_state": {"method": "r²SCAN+rVV10", "program": "dft", "energy_above_hull_meV_per_atom": 0, "magnetic_order": "none"}, "notes_on_the_results": {"notes": ["The conductivity would be 24% higher without four-phonon scattering, and unchanged in the relaxation-time approximation.", "Our own correction for the longest sound waves, which phono3py's mesh samples poorly, gives 9% of the conductivity.", "The grains' walls are taken to scatter every phonon. The conductivity in grains includes 0.15 W/(m K) of tunnelling, which was calculated again with the walls' scattering added to the modes' widths. The values by axis within one grain include tunnelling.", "Tunnelling isn't calculated again for the mean values without four-phonon scattering and with one isotope of each element, but is held at 0.15 W/(m K).", "By the fitted force constants, the lowest optical mode at Γ is 68 cm⁻¹, with 94% of its kinetic energy on As; and the lowest mode of the waves that double the cell, at the zone-boundary point q = (0, 0, 1) ≡ (0, 1, 0), is 18 cm⁻¹, moving the atoms mostly along c, with 62% of its kinetic energy on As, 26% on K and 12% on Si. Under 40 cm⁻¹ the fit can be off by tens of cm⁻¹, and can hide a weak instability. A mode can be low because its atoms are heavy, so these shares needn't show which atom is held most loosely.", "At 600 K its phonons are strongly damped. Heat then also shifts their frequencies, which is left out, and can change the value by a third or more.", "A separate calculation of its harmonic spectrum, by frozen waves, found no imaginary mode at its own wavevectors."]}, "run_times": {"this_property": ["Drawing of randomly displaced supercells: 2 s on 4 vCPUs (AMD EPYC).", "r²SCAN+rVV10 single point, 120 runs: from 6 s (40 atoms, 4 k-points) to 22 s (50 atoms, 12 k-points) on 16 vCPUs (AMD EPYC), summing to 23 min.", "r²SCAN+rVV10 single point, 12 runs (30 atoms, 6 k-points): 16 to 26 s each on 4 vCPUs (AMD EPYC), summing to 4.5 min.", "r²SCAN DFPT permittivity and Born charges with their ground state (10 atoms, 48 k-points, further k-points of its own for the field's response): 61 s on 4 vCPUs (Intel Xeon 6975P-C).", "phono3py and FourPhonon, phonon Boltzmann transport with three-phonon scattering and randomly sampled four-phonon processes, after a fit of force constants to given forces (10 atoms, 990 three-phonon q-points): 3.7 min on 16 vCPUs (AMD EPYC).", "Together these used 7.5 vCPU-hours."]}}